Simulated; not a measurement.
{"formula": "V3Fe", "space_group": "Pm-3n", "property": "shifts of the vibrations at Γ with pressure", "method": {"name": "harmonic modes at Γ, from force constants by displacements in r²SCAN, in cells with 2% less and more volume, with the shape and atoms relaxed, in the same magnetic order", "program": "The DFT code, with our own scripts for the modes and their slopes", "known_error": "In our only test on a metal, Sb, the slope was nearly twice the measured one, while in 14 insulators without moments, half of 62 measured slopes, all under 10 cm⁻¹ per GPa, were met within 0.4."}, "notes": ["A Grüneisen parameter is −d ln ν/d ln V, and a slope is that times the frequency over the bulk modulus, both at zero pressure and 0 K.", "In our tests on 20 non-magnetic metals in r²SCAN, 1.5 times the k-points along each axis changed the highest line's Grüneisen parameter by 3% or less in 18, and by 10 and 14% in the other two.", "The magnetic order lowers the symmetry, and so splits some lines. Their means are given.", "In our tests, two codes' Grüneisen parameters differed by up to 0.15 for lines above 170 cm⁻¹, and mostly by up to 0.4 for those from 90 to 150, and none under 90 was compared.", "The k-points can move a metal's low modes far: in our tests a denser mesh raised one by half in one metal, and made a large imaginary one real in another.", "The remaining notes are on the crystal's structure and ground state.", "A real form can lie above another if it is made at high pressure or temperature. DFT can also misrank two forms, as r²SCAN puts rutile above anatase, and hcp Co above bcc.", "r²SCAN puts the magnetic metals Cr, Fe and Co too low in energy beside many of their compounds, so one that has been made can seem unstable, most of all where that element is among its competing phases.", "r²SCAN can give a metal moments that are too large, or that the real one lacks, and can choose the wrong order."], "caution": "Some of these results are doubtful; see the notes after them.", "values": {"highest_mode_slope_cm-1_per_GPa": 2.5, "highest_mode_gruneisen_parameter": 1.28, "least_gruneisen_parameter_of_modes_from_50_cm-1": 1.0, "modes": [{"frequency_cm-1": 183, "symmetry": "T1u", "allowed_in": "infrared", "gruneisen_parameter": 1.0, "slope_cm-1_per_GPa": 1.0, "kinetic_energy_and_motion": "V 97%"}, {"frequency_cm-1": 211, "symmetry": "T2u", "allowed_in": "neither Raman nor infrared", "gruneisen_parameter": 1.7, "slope_cm-1_per_GPa": 2.0, "kinetic_energy_and_motion": "Fe 69%, V 31%"}, {"frequency_cm-1": 224, "symmetry": "T1g", "allowed_in": "neither Raman nor infrared", "gruneisen_parameter": 1.4, "slope_cm-1_per_GPa": 1.7, "kinetic_energy_and_motion": "V 100%"}, {"frequency_cm-1": 256, "symmetry": "T1u", "allowed_in": "infrared", "gruneisen_parameter": 1.56, "slope_cm-1_per_GPa": 2.2, "kinetic_energy_and_motion": "Fe 70%, V 30%"}, {"frequency_cm-1": 257, "symmetry": "T2g", "allowed_in": "Raman", "gruneisen_parameter": 1.64, "slope_cm-1_per_GPa": 2.3, "kinetic_energy_and_motion": "V 100%"}, {"frequency_cm-1": 294, "symmetry": "T2u", "allowed_in": "neither Raman nor infrared", "gruneisen_parameter": 1.89, "slope_cm-1_per_GPa": 3.1, "kinetic_energy_and_motion": "V 69%, Fe 31%"}, {"frequency_cm-1": 338, "symmetry": "Eg", "allowed_in": "Raman", "gruneisen_parameter": 1.6, "slope_cm-1_per_GPa": 3.0, "kinetic_energy_and_motion": "V 100%"}, {"frequency_cm-1": 347, "symmetry": "A2g", "allowed_in": "neither Raman nor infrared", "gruneisen_parameter": 1.28, "slope_cm-1_per_GPa": 2.5, "kinetic_energy_and_motion": "V 100%"}], "bulk_modulus_GPa": 182}, "structure": {"cell": {"a": 4.64}, "sites": [["V", "6c", 0.25, 0, 0.5], ["Fe", "2a", 0, 0, 0]], "relaxed_in": "r²SCAN", "starting_structure": "a calculated one from the Materials Project"}, "ground_state": {"method": "r²SCAN", "program": "dft", "energy_above_hull_meV_per_atom": 13, "magnetic_order": "antiferromagnetic"}, "notes_on_the_results": {"notes": ["If it's really a metal, free electrons largely hide the infrared lines.", "A separate calculation of its harmonic spectrum, by frozen waves, found no imaginary mode at its own wavevectors.", "The remaining notes are on the crystal's structure and ground state.", "The crystal lies 13 meV per atom above another structure of this formula, one built by analogy with a form of Mn₃Fe, in space group P4/mmm."]}, "run_times": {"this_property": ["r²SCAN relaxation in a fixed cell, 3 runs (16 atoms, 432 k-points, spin-polarised, 1 step): 20 to 26 s each on 16 vCPUs (AMD EPYC), summing to 70 s.", "r²SCAN finite-difference Γ-point phonons with their ground state, 3 runs (16 atoms, 432 k-points, spin-polarised): 10 to 36 min each on 16 vCPUs, summing to 64 min.", "Together these used 18 vCPU-hours."]}}